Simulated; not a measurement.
{"formula": "CeCrOSe2", "space_group": "C2/m", "property": "orbital make-up of the electronic states", "method": {"name": "r²SCAN, with Löwdin's projections of the states", "program": "our DFT code", "known_error": "In our tests on 61 crystals, our DFT code and VASP agreed within 0.05 eV on a centre and 1 point on a share nine times in ten, but another choice of orbitals often changes a share by 10 to 60% of itself, and typically moves a centre by 0.1 eV, or by 0.3 for an early metal's d and 0.7 for a metal's p."}, "notes": ["Our DFT code projects the states on free atoms' orbitals, made orthogonal by Löwdin's method, and our own script averages over energy, so counts and shares are approximate.", "A shell's centre is the mean energy of the middle 80% of its filled states, over all its element's atoms, and its marks are the means around their 10% and 90% points. Its count includes its share of the bonds, so a formally empty shell has one too.", "What a shell has below the lowest energy that is counted, as in the 2s bands of N, O and F, is left out, so its count can be short.", "Energies are from the Fermi level, and states are counted down to −12 eV. A shell may have gaps between its marks, so its centre is a mean and needn't be a level. Weight in a distant band can pull a mark far out, and the centre too.", "Densities of states are of both spins, and are converged to about 5%, except beside narrow peaks and in dips. Those at the Fermi level are averaged over about 0.1 eV, so beside a steep edge they take in its tail.", "The rest of the states lies in shells that aren't named, such as most elements' outer s, or in no orbital, as between the atoms. Most metals' empty p shells aren't projected on, so their neighbours' counts and shares take in part of that weight.", "The d shell of Ce is wide enough to take in part of the neighbours' states, so its weight in the filled states and at the Fermi level can be too high.", "These states are calculated without spin–orbit coupling, which would split Ce 4f and Se 4p.", "The remaining notes are on the crystal's structure and ground state.", "r²SCAN leaves the 4f electron of trivalent Ce at the Fermi level, which can make an insulator a metal. A partly filled 4f shell has several states in r²SCAN, and a calculation can end in one that is up to 0.1 eV per atom above the lowest.", "Without a U, r²SCAN can turn an insulating sulfide or selenide with moments into a metal, as r²SCAN did GaV₄S₈ in our tests, though most such metals had no gap in HSE06 either.", "r²SCAN can give a metal moments that are too large, or that the real one lacks, and can choose the wrong order."], "caution": "Some of these results are doubtful; see the notes after them.", "structure": {"cell": {"a": 11.69, "b": 3.865, "c": 8.287, "beta": 90.46}, "sites": [["Ce", "4i", 0.2274, 0, 0.306], ["Cr", "2a", 0, 0, 0], ["Cr", "2d", 0, 0.5, 0.5], ["O", "4i", 0.3338, 0, 0.5574], ["Se", "4i", 0.0467, 0, 0.6989], ["Se", "4i", 0.3598, 0, 0.9695]], "relaxed_in": "r²SCAN", "starting_structure": "a calculated one from the Materials Project"}, "values": {"filled_shells": {"Ce 5d": {"electrons_per_atom": 1.4, "centre_eV": -4.24, "lower_mark_eV": -5.8, "upper_mark_eV": -1.9}, "Ce 4f": {"electrons_per_atom": 1.2, "centre_eV": -0.5, "lower_mark_eV": -3.6, "upper_mark_eV": 0.0}, "Cr 3d": {"electrons_per_atom": 4.5, "centre_eV": -2.72, "lower_mark_eV": -5.0, "upper_mark_eV": -1.4}, "O 2p": {"electrons_per_atom": 4.8, "centre_eV": -4.75, "lower_mark_eV": -5.9, "upper_mark_eV": -2.9}, "Se 4p": {"electrons_per_atom": 4.6, "centre_eV": -3.33, "lower_mark_eV": -5.4, "upper_mark_eV": -1.5}}, "states_at_the_fermi_level_per_eV_per_atom": 0.45, "mean_states_per_eV_per_atom_in_ranges_from_the_fermi_level": {"−1.5 to 0 eV": 0.33, "−0.3 to 0 eV": 0.68, "0 to 0.3 eV": 0.13, "0 to 1.5 eV": 0.75}, "shares_at_the_fermi_level_percent": {"Ce 4f": 88, "Cr 3d": 6, "Se 4p": 4, "Ce 5d": 1, "the rest": 1}, "states_at_the_fermi_level_per_eV_per_atom_of_its_element": {"Ce 5d": 0.025, "Ce 4f": 1.96, "Cr 3d": 0.13, "O 2p": 0.005, "Se 4p": 0.039}}, "ground_state": {"method": "r²SCAN", "program": "our DFT code", "energy_above_hull_meV_per_atom": 0, "magnetic_order": "ferromagnetic"}, "notes_on_the_results": {"notes": ["Averaged over about 0.1 eV, the curve that gives the ranges' means has 0.802 at its own Fermi level, so the figures at the Fermi level depend much on how the states are smeared and sampled.", "Within 1.5 eV of the Fermi level the density of states, per eV and atom and averaged over about 0.1 eV, is highest (1.93) at +0.95 eV. It stays above half of that from +0.78 to +1.18 eV. Within 1.5 eV of the Fermi level it is lowest (0.045) at −0.40 eV."]}, "run_times": {"this_property": ["Our DFT code, r²SCAN single point with density of states (10 atoms, 500 k-points, 2,592-point k-mesh for the density of states, spin-polarised): 3.4 min on 16 vCPUs (AMD EPYC)."]}}